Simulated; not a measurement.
{"formula": "Ba3Pt", "space_group": "Cmmm", "property": "one free layer's structure and bands, and the energy to peel it off the crystal", "method": {"name": "r²SCAN+rVV10", "program": "dft", "known_error": "In our tests its exfoliation energies lay within the wide scatter of measurements for three crystals and 35% under the one measurement for a fourth, and of gapless layers only graphene has been compared, whose work function it put 0.3 eV too low."}, "notes": ["Those differ slightly, which adds to the error of any difference between the runs, and can by itself fail a check.", "The layer's values leave out spin–orbit coupling.", "The layer was relaxed with about 14 Å of vacuum between its images, keeping its symmetry, and wasn't tested for distortions or unstable vibrations. Its cell is converged to about 0.3% by its stress, with any steps made between relaxations in fixed cells.", "The space group and the ground state are the bulk crystal's, as are the sizes of the errors in the later notes, though their warnings about the method hold for the layer too."], "caution": "Some of these results are doubtful; see the notes after them.", "structure": {"free_layer": {"layer_group_in_its_standard_setting": "pmmm", "cell": {"a": 4.625, "b": 6.157, "gamma": 90.0}, "columns": ["element", "x", "y", "height_Å"], "atoms": [["Ba", 0.5, 0.5, -2.094], ["Ba", 0.0, 0.0, 0.0], ["Ba", 0.5, 0.5, 2.094], ["Pt", 0.0, 0.5, 0.0]], "relaxed_in": "r²SCAN+rVV10"}, "bulk_crystal": {"cell": {"a": 6.391, "b": 13.916, "c": 4.503}, "sites": [["Ba", "2a", 0, 0, 0], ["Ba", "4j", 0, 0.3497, 0.5], ["Pt", "2b", 0.5, 0, 0]], "relaxed_in": "r²SCAN+rVV10", "starting_structure": "a calculated one from the Alexandria database"}}, "values": {"exfoliation_energy_meV_per_Å2": 30.7, "exfoliation_energy_meV_per_atom": 221, "exfoliation_energy_from_a_better_stacking_meV_per_Å2": 35.6, "layer_band_gap_eV": 0.0, "layer_states_at_fermi_level_per_eV_per_atom": 0.92, "layer_work_function_eV": 2.32, "layer_magnetic_order": "none", "layer_thickness_between_outermost_nuclei_Å": 4.19, "layer_strain_when_freed_percent": {"least": -3.7, "greatest": 2.7}, "layer_spacing_in_the_crystal_Å": 6.96, "shortest_contact_between_layers_Å": 4.23}, "ground_state": {"method": "r²SCAN+rVV10", "program": "dft", "energy_above_hull_meV_per_atom": 52, "magnetic_order": "none"}, "notes_on_the_results": {"notes": ["By an estimate from runs of rigid layers, the crystal would gain 4.9 meV/Å² by sliding its layers to another stacking.", "The shortest contact between the crystal's layers is Ba–Ba, which may be partly a chemical bond, unlike those in the van der Waals crystals of our tests.", "The remaining notes are on the crystal's structure and ground state.", "The crystal lies 52 meV per atom above another structure of this formula, one from our own calculations in space group R-3."]}, "run_times": {"this_property": ["r²SCAN+rVV10 single point, 28 runs (4 atoms, 1,080 k-points): 14 to 76 s each on 16 vCPUs, summing to 12 min.", "r²SCAN+rVV10 single point, 4 runs (4 atoms, 108 k-points, cell with vacuum): from 24 s to 2.4 min (spin-polarised) on 4 vCPUs (AMD EPYC), summing to 5.6 min.", "r²SCAN+rVV10 relaxation in a fixed cell, 6 runs (4 atoms, 108 k-points, cell with vacuum): from 19 s (2 steps) to 32 s (3 steps) on 16 vCPUs (AMD EPYC), summing to 2.5 min.", "r²SCAN+rVV10 single point with band energies (4 atoms, 108 k-points, bands at 120 k-points, cell with vacuum): 17 s on 16 vCPUs (AMD EPYC).", "Together these used 4.2 vCPU-hours."]}}